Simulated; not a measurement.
{"series": "H that leaves one passivated site, to end in a nearby bond (at H182, a dangling bond on C, backed by three Si (a C adatom over a second-layer C)) in a stack of nitrided SiO₂ on the polar faces of 4H-SiC, by the charge", "what_changes": "the charge", "about": "These values are gathered from the members' own records, and the series may have further members that aren't given here. A pair of members is compared in the methods that have both. The methods disagree on it if two put it in opposite orders, each by more than any stated margin, and it's otherwise too close to tell if one is within that margin. Signs are counted likewise. A percentage is null where the mean size is within the margin. Agreement between methods doesn't show that they're right.", "quantities": [{"quantity": "the barrier from the start, in eV", "methods_and_checks": ["Plane-wave PAW DFT, with waves that fade out about a cutoff of 510 eV and end at 561, the one k-point (¼, ¼, ¼) and 0.01 eV of Gaussian smearing. A learned potential proposed each route, and r²SCAN and HSE06 each relaxed its ends and its elastic band, unless a member's note says otherwise. The other hybrids are single points on HSE06's path, and the other functionals on r²SCAN's. Each member has its own lowest route, so the partner atoms can differ, as well as what the series changes. A route has a start and an end. Each is this route's own local minimum, with the reactants or the products side by side, and their lowest form can lie well under it. Against 10 measured activation energies of H₂'s reaction with dangling bonds and of the H's loss, with zero-point terms, HSE06 was 0.35 eV off on average (16% of their size). That missed our marks, but beat predicting no change between like cases. The others' mean misses were: HISS 0.36 eV (17%), r²SCAN 0.39 eV (18%). At the Si and Ge of a channel, its barriers counted from H₂ in the gas were on average 0.33 eV too low (21%), and its energies to free an H atom 0.48 eV too high (18%). Some of the measured barriers count from H₂ dissolved in the oxide, which could move that first error by 0.1 eV (6%) either way. Those are all in Si, SiGe, SiC or SiO₂, and no other material's, passivant's or step's energy was checked."], "members": [{"member": "no added charge", "note": "It breaks C151–Si166 and C181–H284. It forms C151–H284 and Si166–H284. In HSE06 the path from the end has to climb at least 1.92 eV out of a well past the top, which is more than its barrier. So no rate is given that way. In HSE06 the path passes a well of at least 1.92 eV, so it is more than one step, and only one of its tops was climbed. So no rate is given that way.", "HSE06": 5.53, "HISS": 5.76, "r²SCAN": 5.02, "RPBE": 5.06}, {"member": "+1", "note": "It breaks Si136–C151 and C181–H284. It forms C151–H284 and Si166–C181. In HSE06 and r²SCAN H284 ends on C151 alone, and not midway in a bond. In HSE06 and r²SCAN the program warned that an end may lie above its minimum, which would make the barrier from it too low. In HSE06 the path passes a well of at least 0.78 eV, so it is more than one step, and only one of its tops was climbed. In HSE06 the path dips at least 0.78 eV under its end on that side of the top, so the barrier from that dip is higher. In r²SCAN the path passes a well of at least 0.75 eV, so it is more than one step, and only one of its tops was climbed. In r²SCAN the path dips at least 0.75 eV under its end on that side of the top, so the barrier from that dip is higher."}]}, {"quantity": "the reverse barrier, in eV", "methods_and_checks": ["Plane-wave PAW DFT, with waves that fade out about a cutoff of 510 eV and end at 561, the one k-point (¼, ¼, ¼) and 0.01 eV of Gaussian smearing. A learned potential proposed each route, and r²SCAN and HSE06 each relaxed its ends and its elastic band, unless a member's note says otherwise. The other hybrids are single points on HSE06's path, and the other functionals on r²SCAN's. Each member has its own lowest route, so the partner atoms can differ, as well as what the series changes. A route has a start and an end. Each is this route's own local minimum, with the reactants or the products side by side, and their lowest form can lie well under it. Against 10 measured activation energies of H₂'s reaction with dangling bonds and of the H's loss, with zero-point terms, HSE06 was 0.35 eV off on average (16% of their size). That missed our marks, but beat predicting no change between like cases. The others' mean misses were: HISS 0.36 eV (17%), r²SCAN 0.39 eV (18%). At the Si and Ge of a channel, its barriers counted from H₂ in the gas were on average 0.33 eV too low (21%), and its energies to free an H atom 0.48 eV too high (18%). Some of the measured barriers count from H₂ dissolved in the oxide, which could move that first error by 0.1 eV (6%) either way. Those are all in Si, SiGe, SiC or SiO₂, and no other material's, passivant's or step's energy was checked."], "members": [{"member": "no added charge", "note": "It breaks C151–Si166 and C181–H284. It forms C151–H284 and Si166–H284. In HSE06 the path from the end has to climb at least 1.92 eV out of a well past the top, which is more than its barrier. So no rate is given that way. In HSE06 the path passes a well of at least 1.92 eV, so it is more than one step, and only one of its tops was climbed. So no rate is given that way.", "HSE06": 0.56, "HISS": 0.58, "r²SCAN": 0.22, "RPBE": 0.4}, {"member": "+1", "note": "It breaks Si136–C151 and C181–H284. It forms C151–H284 and Si166–C181. In HSE06 and r²SCAN H284 ends on C151 alone, and not midway in a bond. In HSE06 and r²SCAN the program warned that an end may lie above its minimum, which would make the barrier from it too low. In HSE06 the path passes a well of at least 0.78 eV, so it is more than one step, and only one of its tops was climbed. In HSE06 the path dips at least 0.78 eV under its end on that side of the top, so the barrier from that dip is higher. In r²SCAN the path passes a well of at least 0.75 eV, so it is more than one step, and only one of its tops was climbed. In r²SCAN the path dips at least 0.75 eV under its end on that side of the top, so the barrier from that dip is higher.", "HSE06": 0.47, "HISS": 0.58, "r²SCAN": 0.43}], "agreement": {"margin": 0.05, "all methods": {"on_each_member's_sign": {"agree": 2, "disagree": 0}, "on_each_pair's_order": {"agree": 0, "disagree": 1}}, "HISS against HSE06": {"on_each_member's_sign": {"agree": 2, "disagree": 0}, "on_each_pair's_order": {"agree": 0, "disagree": 0, "too_close_to_tell": 1}, "mean_difference": 0.065, "mean_absolute_difference_as_percent_of_the_mean_size": 12.6, "mean_absolute_difference_in_changes_between_members_as_percent_of_their_mean_size": 100.0}, "r²SCAN against HSE06": {"on_each_member's_sign": {"agree": 2, "disagree": 0}, "on_each_pair's_order": {"agree": 0, "disagree": 1}, "mean_difference": -0.19, "mean_absolute_difference_as_percent_of_the_mean_size": 36.9, "mean_absolute_difference_in_changes_between_members_as_percent_of_their_mean_size": 333.3}}}, {"quantity": "the reaction energy, in eV", "methods_and_checks": ["Plane-wave PAW DFT, with waves that fade out about a cutoff of 510 eV and end at 561, the one k-point (¼, ¼, ¼) and 0.01 eV of Gaussian smearing. A learned potential proposed each route, and r²SCAN and HSE06 each relaxed its ends and its elastic band, unless a member's note says otherwise. The other hybrids are single points on HSE06's path, and the other functionals on r²SCAN's. Each member has its own lowest route, so the partner atoms can differ, as well as what the series changes. A route has a start and an end. Each is this route's own local minimum, with the reactants or the products side by side, and their lowest form can lie well under it. Against 10 measured activation energies of H₂'s reaction with dangling bonds and of the H's loss, with zero-point terms, HSE06 was 0.35 eV off on average (16% of their size). That missed our marks, but beat predicting no change between like cases. The others' mean misses were: HISS 0.36 eV (17%), r²SCAN 0.39 eV (18%). At the Si and Ge of a channel, its barriers counted from H₂ in the gas were on average 0.33 eV too low (21%), and its energies to free an H atom 0.48 eV too high (18%). Some of the measured barriers count from H₂ dissolved in the oxide, which could move that first error by 0.1 eV (6%) either way. Those are all in Si, SiGe, SiC or SiO₂, and no other material's, passivant's or step's energy was checked."], "members": [{"member": "no added charge", "note": "It breaks C151–Si166 and C181–H284. It forms C151–H284 and Si166–H284. In HSE06 the path from the end has to climb at least 1.92 eV out of a well past the top, which is more than its barrier. So no rate is given that way. In HSE06 the path passes a well of at least 1.92 eV, so it is more than one step, and only one of its tops was climbed. So no rate is given that way.", "HSE06": 4.96, "HISS": 5.17, "r²SCAN": 4.8, "RPBE": 4.66}, {"member": "+1", "note": "It breaks Si136–C151 and C181–H284. It forms C151–H284 and Si166–C181. In HSE06 and r²SCAN H284 ends on C151 alone, and not midway in a bond. In HSE06 and r²SCAN the program warned that an end may lie above its minimum, which would make the barrier from it too low. In HSE06 the path passes a well of at least 0.78 eV, so it is more than one step, and only one of its tops was climbed. In HSE06 the path dips at least 0.78 eV under its end on that side of the top, so the barrier from that dip is higher. In r²SCAN the path passes a well of at least 0.75 eV, so it is more than one step, and only one of its tops was climbed. In r²SCAN the path dips at least 0.75 eV under its end on that side of the top, so the barrier from that dip is higher.", "HSE06": 2.09, "HISS": 2.16, "r²SCAN": 2.09}], "agreement": {"margin": 0.05, "all methods": {"on_each_member's_sign": {"agree": 2, "disagree": 0}, "on_each_pair's_order": {"agree": 1, "disagree": 0}}, "HISS against HSE06": {"on_each_member's_sign": {"agree": 2, "disagree": 0}, "on_each_pair's_order": {"agree": 1, "disagree": 0}, "mean_difference": 0.14, "mean_absolute_difference_as_percent_of_the_mean_size": 4.0, "mean_absolute_difference_in_changes_between_members_as_percent_of_their_mean_size": 4.9}, "r²SCAN against HSE06": {"on_each_member's_sign": {"agree": 2, "disagree": 0}, "on_each_pair's_order": {"agree": 1, "disagree": 0}, "mean_difference": -0.08, "mean_absolute_difference_as_percent_of_the_mean_size": 2.3, "mean_absolute_difference_in_changes_between_members_as_percent_of_their_mean_size": 5.6}}}, {"quantity": "the top's height over the separated reactants, with the site neutral, any molecule in the gas and any carrier at the band edge of 4H-SiC, in eV", "methods_and_checks": ["Plane-wave PAW DFT, with waves that fade out about a cutoff of 510 eV and end at 561, the one k-point (¼, ¼, ¼) and 0.01 eV of Gaussian smearing. A learned potential proposed each route, and r²SCAN and HSE06 each relaxed its ends and its elastic band, unless a member's note says otherwise. The other hybrids are single points on HSE06's path, and the other functionals on r²SCAN's. Each member has its own lowest route, so the partner atoms can differ, as well as what the series changes. A route has a start and an end. Each is this route's own local minimum, with the reactants or the products side by side, and their lowest form can lie well under it. Against 10 measured activation energies of H₂'s reaction with dangling bonds and of the H's loss, with zero-point terms, HSE06 was 0.35 eV off on average (16% of their size). That missed our marks, but beat predicting no change between like cases. The others' mean misses were: HISS 0.36 eV (17%), r²SCAN 0.39 eV (18%). At the Si and Ge of a channel, its barriers counted from H₂ in the gas were on average 0.33 eV too low (21%), and its energies to free an H atom 0.48 eV too high (18%). Some of the measured barriers count from H₂ dissolved in the oxide, which could move that first error by 0.1 eV (6%) either way. Those are all in Si, SiGe, SiC or SiO₂, and no other material's, passivant's or step's energy was checked."], "members": [{"member": "no added charge", "note": "It breaks C151–Si166 and C181–H284. It forms C151–H284 and Si166–H284. In HSE06 the path from the end has to climb at least 1.92 eV out of a well past the top, which is more than its barrier. So no rate is given that way. In HSE06 the path passes a well of at least 1.92 eV, so it is more than one step, and only one of its tops was climbed. So no rate is given that way.", "HSE06": 5.53, "HISS": 5.75, "r²SCAN": 5.02, "RPBE": 5.06}, {"member": "+1", "note": "It breaks Si136–C151 and C181–H284. It forms C151–H284 and Si166–C181. In HSE06 and r²SCAN H284 ends on C151 alone, and not midway in a bond. In HSE06 and r²SCAN the program warned that an end may lie above its minimum, which would make the barrier from it too low. In HSE06 the path passes a well of at least 0.78 eV, so it is more than one step, and only one of its tops was climbed. In HSE06 the path dips at least 0.78 eV under its end on that side of the top, so the barrier from that dip is higher. In r²SCAN the path passes a well of at least 0.75 eV, so it is more than one step, and only one of its tops was climbed. In r²SCAN the path dips at least 0.75 eV under its end on that side of the top, so the barrier from that dip is higher."}]}]}